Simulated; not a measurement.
{"formula": "Pt2Te3", "space_group": "R-3m", "property": "electric field gradients and quadrupole couplings", "method": {"name": "r²SCAN+rVV10", "program": "dft", "known_error": "In our tests on 74 crystals, 83 quadrupole couplings of various elements lay typically 10% from the measured ones, and within 25% four times in five, though small ones can be far off."}, "notes": ["Spin–orbit coupling is left out, which can move the gradients at and beside Pt and Te. In our tests it moved some heavy elements' by next to nothing, and Bi's in Bi₂Se₃ by over half."], "caution": "Some of these results are doubtful; see the notes after them.", "structure": {"cell": {"a": 4.012, "c": 51.652}, "sites": [["Pt", "6c", 0, 0, 0.0513], ["Pt", "6c", 0, 0, 0.1526], ["Te", "6c", 0, 0, 0.2551], ["Te", "6c", 0, 0, 0.3584], ["Te", "6c", 0, 0, 0.4625]], "relaxed_in": "r²SCAN+rVV10", "starting_structure": "a measured one from the Crystallography Open Database"}, "values": {"sites": null}, "ground_state": {"method": "r²SCAN+rVV10", "program": "dft", "energy_above_hull_meV_per_atom": 0, "magnetic_order": "none"}, "notes_on_the_results": {"notes": ["The gradients are for atoms at rest. Vzz is the tensor's principal value of largest size, in 10²¹ V/m², and η its asymmetry. A site's number counts its element's sites in the structure's order. None is given as a value, since a gradient at Te didn't settle.", "At Te1, Vzz = −2.00 along c and η = 0. A coarser mesh of k-points changes it by 6%.", "The gradient at Te2 didn't settle, since its Vzz of about −0.23 changes by 0.10 on a coarser mesh of k-points.", "At Te3, Vzz = −7.74 along c and η = 0.", "By Löwdin's projections, Te1's p orbital along the axis of Vzz holds 1.37 electrons, and the two across it 1.36 each on average; Te3's p orbital along the axis of Vzz holds 1.42 electrons, and the two across it 1.34 each on average. These counts move charge from anions to cations, so they compare only between sites with like neighbours, and to about 0.03 electron. So small an imbalance says little about the gradient.", "Vzz at other sites: Pt1 +7.63, Pt2 +3.14. Vzz at Pt is unsure, since it's what is left of large parts that cancel, on which our codes have disagreed.", "At another element's site that isn't called unsure, a coarser mesh of k-points may change the gradient by up to a quarter, or by 0.04 × 10²¹ V/m² where it is small."]}, "run_times": {"this_property": ["r²SCAN+rVV10 single point with electric field gradients, 2 runs (10 atoms): 11 s (1,024 k-points) and 14 s (1,600 k-points) on 16 vCPUs (AMD EPYC).", "r²SCAN+rVV10 single point (10 atoms, 400 k-points): 24 s on 16 vCPUs (AMD EPYC).", "Together these used 13 vCPU-minutes."]}}